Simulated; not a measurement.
{"formula": "LaCuAg", "space_group": "C2/m", "property": "Bader charges", "method": {"name": "r²SCAN, with Bader's analysis of the density", "program": "our DFT code", "known_error": "In our tests on over 100 crystals, our DFT code's and VASP's mean charges of an element differed by 0.01 e in the median, and by about 0.3 e at most, in perchlorates, where our DFT code's match a calculation with all the electrons."}, "notes": ["A Bader charge is not an oxidation state: in a salt it's usually smaller, and in an alloy it also counts how the atoms share the space.", "Our own script averages the atoms' charges, and gives any maximum of the density on a bond between two like atoms of a non-metal or metalloid to those atoms.", "Electrons between the atoms, as in an electride, count as an atom's unless the density has a maximum there."], "values": {"mean_charges_e": {"La": 1.39, "Cu": -0.62, "Ag": -0.77}, "mean_basin_volumes_Å3": {"La": 23.3, "Cu": 18.6, "Ag": 24.1}}, "structure": {"cell": {"a": 10.288, "b": 4.292, "c": 7.383, "beta": 125.84}, "sites": [["La", "4i", 0.0559, 0, 0.2975], ["Cu", "4i", 0.3601, 0, 0.3237], ["Ag", "4i", 0.3176, 0, 0.9084]], "relaxed_in": "r²SCAN", "starting_structure": "a calculated one from the Alexandria database"}, "ground_state": {"method": "r²SCAN", "program": "our DFT code", "energy_above_hull_meV_per_atom": 22, "magnetic_order": "none"}, "run_times": {"this_property": ["Our DFT code, r²SCAN single point with Bader charges (6 atoms, 672 k-points): 32 s on 4 vCPUs (AMD EPYC)."]}}